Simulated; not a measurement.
{"formula": "TlCuThSe3", "space_group": "Cmcm", "property": "lattice thermal conductivity", "of": {"temperature_K": 600}, "method": {"name": "the phonons' Boltzmann equation by relaxation times, with three-phonon and isotope scattering, and wave-like tunnelling between branches, on forces from r²SCAN+rVV10", "program": "The DFT code and phono3py 4.13, with our own scripts for the force constants", "known_error": "In our tests near 300 K, some in PBEsol, crystals that were too anharmonic for this method or had imaginary modes came out at 0.3 to 4 times the measured value."}, "notes": ["An element's sites are numbered in the order in which the structure lists them.", "Wavevectors q are in the reciprocal axes of the conventional cell. After ≡ comes the shortest equivalent one.", "The vibrations are calculated without spin–orbit coupling, which can shift them with such heavy atoms.", "The remaining notes are on the crystal's structure and ground state.", "r²SCAN+rVV10 puts Cu's and Ag's filled d levels too high, so such a compound's gap is typically 0.6 to 1.1 eV too narrow, and can close."], "caution": "Some of these results are doubtful; see the notes after them.", "structure": {"cell": {"a": 4.173, "b": 14.232, "c": 10.887}, "sites": [["Tl", "4c", 0, 0.2518, 0.25], ["Cu", "4c", 0, 0.5343, 0.25], ["Th", "4a", 0, 0, 0], ["Se", "4c", 0, 0.9328, 0.25], ["Se", "8f", 0, 0.367, 0.5664]], "relaxed_in": "r²SCAN+rVV10", "starting_structure": "a measured one from the Crystallography Open Database"}, "values": {"conductivity_W_per_m_K": null}, "ground_state": {"method": "r²SCAN+rVV10", "program": "dft", "energy_above_hull_meV_per_atom": 0, "magnetic_order": "none"}, "notes_on_the_results": {"notes": ["The conductivity isn't settled, since the fitted force constants give imaginary phonons, among them one of 5i cm⁻¹ at the zone-boundary point q = (1, 0, 0) ≡ (0, 1, 0) (in the Brillouin zone of Cmcm), moving the atoms mostly along c, with 46% of its kinetic energy on Tl, 25% on Se (20% on Se2) and 25% on Th, which may be the fit's error or a real instability.", "With the imaginary modes simply left out, phono3py gives 0.61 W/(m K) at 600 K, as a mean over directions, with principal values from 0.30 to 0.86. That is by relaxation times and tunnelling, and without four-phonon scattering. It may be far off, and counts as no value. In our test in DFT, five real crystals with modes of up to 110i cm⁻¹ came out at 0.3 to 1.9 times their measured conductivities.", "Its harmonic spectrum, by frozen waves, leaves it unsettled whether any mode is imaginary. The lowest came out at 4i cm⁻¹ at the zone-boundary point q = (1, 0, 0) ≡ (0, 1, 0)."]}, "run_times": {"this_property": ["Drawing of randomly displaced supercells: 2 s on 4 vCPUs (AMD EPYC).", "r²SCAN+rVV10 single point, 122 runs: from 10 s (36 atoms, 2×2×2 k-mesh) to 82 s (60 atoms, 18 k-points) on 16 vCPUs, summing to 56 min.", "r²SCAN DFPT permittivity and Born charges with their ground state (12 atoms, 81 k-points, further k-points of its own for the field's response): 39 s on 16 vCPUs (AMD EPYC).", "phono3py, harmonic phonons, after a fit of force constants to given forces (12 atoms, 750 q-points): 43 s on 16 vCPUs (AMD EPYC).", "phono3py, phonon Boltzmann transport by relaxation times with three-phonon scattering, after a fit of force constants to given forces (12 atoms, 750 q-points): 2.5 min on 16 vCPUs (AMD EPYC).", "Together these used 16 vCPU-hours."]}}